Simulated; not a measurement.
{"formula": "C20H16N2O", "space_group": "P-1", "property": "Bader charges", "method": {"name": "r²SCAN+rVV10, with Bader's analysis of the density", "program": "our DFT code", "known_error": "In our tests on over 100 crystals, our DFT code's and VASP's mean charges of an element differed by 0.01 e in the median, and by about 0.3 e at most, in perchlorates, where our DFT code's match a calculation with all the electrons."}, "notes": ["Sites are numbered by element in the order of the structure's list, and are given only where an element's atoms differ by 0.05 e or more.", "A Bader charge is not an oxidation state: in a salt it's usually smaller, and in an alloy it also counts how the atoms share the space.", "Our own script averages the atoms' charges, and gives any maximum of the density on a bond between two like atoms of a non-metal or metalloid to those atoms.", "The remaining notes are on the crystal's structure and ground state.", "In a crystal of molecules, the gap in r²SCAN+rVV10 was typically 35 to 45% narrower than by G₀W₀ in our tests."], "structure": {"cell": {"a": 7.744, "b": 7.655, "c": 12.756, "alpha": 104.8, "beta": 101.93, "gamma": 91.02}, "sites": [["C", "2i", 0.0195, 0.2452, 0.4044], ["C", "2i", 0.0176, 0.736, 0.4885], ["C", "2i", 0.1102, 0.2167, 0.5938], ["C", "2i", 0.1283, 0.7253, 0.965], ["C", "2i", 0.1824, 0.1821, 0.3838], ["C", "2i", 0.161, 0.8888, 0.9441], ["C", "2i", 0.1835, 0.6718, 0.4704], ["C", "2i", 0.2287, 0.6433, 0.3594], ["C", "2i", 0.213, 0.6923, 0.0658], ["C", "2i", 0.2378, 0.2337, 0.8953], ["C", "2i", 0.247, 0.6585, 0.6598], ["C", "2i", 0.2671, 0.1529, 0.5713], ["C", "2i", 0.2806, 0.0239, 0.0222], ["C", "2i", 0.3037, 0.1366, 0.4657], ["C", "2i", 0.2991, 0.6361, 0.5584], ["C", "2i", 0.3201, 0.1943, 0.0027], ["C", "2i", 0.3321, 0.8214, 0.1434], ["C", "2i", 0.3693, 0.9893, 0.1236], ["C", "2i", 0.4391, 0.3157, 0.0842], ["C", "2i", 0.479, 0.7344, 0.8192], ["H", "2i", 0.0384, 0.6219, 0.9025], ["H", "2i", 0.0835, 0.2299, 0.6754], ["H", "2i", 0.0965, 0.9112, 0.8654], ["H", "2i", 0.1398, 0.5345, 0.2983], ["H", "2i", 0.0934, 0.2236, 0.8816], ["H", "2i", 0.209, 0.1703, 0.3021], ["H", "2i", 0.1866, 0.5634, 0.0821], ["H", "2i", 0.2121, 0.7654, 0.3301], ["H", "2i", 0.273, 0.1336, 0.8263], ["H", "2i", 0.2812, 0.3685, 0.8929], ["H", "2i", 0.3648, 0.6066, 0.3621], ["H", "2i", 0.3615, 0.1125, 0.6348], ["H", "2i", 0.4016, 0.7959, 0.2203], ["H", "2i", 0.4285, 0.0886, 0.4483], ["H", "2i", 0.4287, 0.5904, 0.5514], ["H", "2i", 0.4766, 0.4471, 0.0752], ["O", "2i", 0.3589, 0.6062, 0.7448], ["N", "2i", 0.0966, 0.7128, 0.68], ["N", "2i", 0.4911, 0.1116, 0.2021]], "relaxed_in": "r²SCAN+rVV10", "starting_structure": "a measured one from the Crystallography Open Database"}, "values": {"mean_charges_e": {"C": 0.15, "H": 0.05, "O": -1.19, "N": -1.32}, "charges_of_unlike_sites_e": {"C1": 0.5, "C2": -0.01, "C3": -0.03, "C4": -0.03, "C5": -0.04, "C6": -0.03, "C7": 0.0, "C8": -0.03, "C9": -0.06, "C10": -0.03, "C11": 1.18, "C12": -0.03, "C13": -0.01, "C14": -0.05, "C15": 0.01, "C16": 0.0, "C17": -0.04, "C18": 0.49, "C19": 0.0, "C20": 1.21, "H1": 0.04, "H2": 0.05, "H3": 0.09, "H4": 0.05, "H5": 0.04, "H6": 0.07, "H7": 0.04, "H8": 0.04, "H9": 0.06, "H10": 0.03, "H11": 0.03, "H12": 0.05, "H13": 0.05, "H14": 0.05, "H15": 0.06, "H16": 0.06}, "mean_basin_volumes_Å3": {"C": 9.9, "H": 6.8, "O": 15.0, "N": 15.9}}, "ground_state": {"method": "r²SCAN+rVV10", "program": "our DFT code", "energy_above_hull_meV_per_atom": 170, "magnetic_order": "none"}, "notes_on_the_results": {"notes": ["The remaining notes are on the crystal's structure and ground state.", "Its volume ends 6% smaller than in the measured structure from which it began. The calculation leaves out thermal and zero-point expansion."]}, "run_times": {"this_property": ["Our DFT code, r²SCAN+rVV10 single point with Bader charges (78 atoms, 72 k-points): 49 s on 16 vCPUs (AMD EPYC)."]}}